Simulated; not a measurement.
{"formula": "AgCuS", "space_group": "Cmcm", "property": "elastic stiffness", "method": {"name": "r²SCAN, from the stresses under strains of about 1% with the atoms relaxed, at 0 K", "program": "dft", "known_error": "In our tests of r²SCAN on semiconductors and insulators without moments, the bulk modulus was typically 6% from the measured one (167 crystals), and the shear modulus 4%, mostly too high (57)."}, "notes": ["The constants are the independent ones, in Voigt's notation, with x along a and y in the plane of a and b.", "The first three moduli are a polycrystal's, as Hill's means of Reuss's and Voigt's bounds, and they give the sound speeds and the Debye temperature. The hydrostatic bulk modulus is a single crystal's, in the limit of zero pressure. The minimum conductivity is Cahill's estimate of what vibrations alone would carry in the same solid fully disordered, at high temperature, and isn't the crystal's.", "An elastically stable crystal can still have unstable vibrations.", "The remaining notes are on the crystal's structure and ground state.", "r²SCAN puts Cu's and Ag's filled d levels too high, so such a compound's gap is typically 0.6 to 1.1 eV too narrow, and can close."], "caution": "Some of these results are doubtful; see the notes after them.", "structure": {"cell": {"a": 3.93, "b": 6.766, "c": 8.273}, "sites": [["Ag", "4a", 0, 0, 0], ["Cu", "4c", 0, 0.4709, 0.25], ["S", "4c", 0, 0.8071, 0.25]], "relaxed_in": "r²SCAN", "starting_structure": "a measured one from the Crystallography Open Database"}, "values": {"bulk_modulus_GPa": 51.1, "shear_modulus_GPa": 16.5, "young_modulus_GPa": 44.7, "poisson_ratio": 0.35, "elastically_stable": true, "elastic_constants_GPa": {"C11": 120, "C12": 68.9, "C13": 29.3, "C22": 103, "C23": 22.1, "C33": 53.8, "C44": 6.5, "C55": 15.1, "C66": 20.9}, "density_g_per_cm3": 6.14, "hydrostatic_bulk_modulus_GPa": 44.7, "bulk_modulus_bounds_GPa": [44.7, 57.6], "shear_modulus_bounds_GPa": [14.0, 19.0], "universal_anisotropy_index": 2.1, "bulk_over_shear_modulus": 3.1, "young_moduli_along_x_y_z_GPa": [70.2, 63.4, 46.2], "linear_compressibilities_along_x_y_z_per_TPa": [1.43, 5.39, 15.6], "longitudinal_sound_speed_km_per_s": 3.45, "transverse_sound_speed_km_per_s": 1.64, "mean_sound_speed_km_per_s": 1.84, "debye_temperature_K": 208, "minimum_lattice_thermal_conductivity_W_per_m_K": 0.54}, "measured": ["The measured hardness is 0.294 GPa, a Vickers hardness under 0.98 N, ranging to 0.314 GPa, by indentation (quoted on the web site msaweb.org).", "A hardness depends on the load, and on the sample's defects and grain size.", "Measured: density 6.194 g/cm³ (stromeyerite, X-ray density).", "Measured: density 6.26 g/cm³ (stromeyerite)."], "ground_state": {"method": "r²SCAN", "program": "dft", "energy_above_hull_meV_per_atom": 17, "magnetic_order": "none"}, "notes_on_the_results": {"notes": ["The crystal is so anisotropic that its polycrystal's shear modulus, and what follows from that, is only a rough guide."]}, "run_times": {"this_property": ["r²SCAN relaxation in a fixed cell for the elastic constants, 7 runs (6 atoms, 2,312 k-points): from 41 s (3 steps) to 2.3 min (5 steps) on 16 vCPUs (AMD EPYC), summing to 11 min.", "r²SCAN single point for the elastic constants (6 atoms, 2,312 k-points): 14 s on 16 vCPUs (AMD EPYC).", "Together these used 3.0 vCPU-hours."]}}